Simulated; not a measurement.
{"formula": "Ni6SnS2", "space_group": "I4mm", "property": "electric field gradients and quadrupole couplings", "method": {"name": "r²SCAN", "program": "our DFT code", "known_error": "In our tests on 74 crystals, none a known magnet or with a U, 83 quadrupole couplings lay typically 10% from the measured ones, but small ones can be far off, and in four salts with nearly degenerate d orbitals Fe's Mössbauer splittings were mostly 1.6 to 3 times too large."}, "notes": ["The gradients are for atoms at rest. Vzz is the tensor's principal value of largest size. A coupling is the size of eQVzz/h, for the isotope's tabulated quadrupole moment Q (Stone, IAEA, INDC(NDS)-0833, 2021). A site's number counts its element's sites in the structure's order.", "Spin–orbit coupling is left out, which can move the gradients at and beside Sn. In our tests it moved some heavy elements' by next to nothing, and Bi's in Bi₂Se₃ by over half.", "The gradient at Ni1, Ni2, Ni3 and Ni4 is less sure than the known error says. In our repeats of gradients over 0.3 × 10²¹ V/m² that passed our other checks, our DFT code's and VASP's sizes differed by over a quarter at 17 of 48 sites of Ni and 12 of 44 of Ir, against 4% of all others."], "caution": "Some of these results are doubtful; see the notes after them.", "values": {"sites": {"Ni1": {"Vzz_1e21_V_per_m2": -2.55, "asymmetry": 0.0, "isotope": "61Ni", "quadrupole_coupling_size_MHz": 10.0, "highest_NQR_line_MHz": 5.0}, "Ni2": {"Vzz_1e21_V_per_m2": -6.09, "asymmetry": 0.01, "isotope": "61Ni", "quadrupole_coupling_size_MHz": 23.9, "highest_NQR_line_MHz": 11.9}, "Ni3": {"Vzz_1e21_V_per_m2": -1.65, "asymmetry": 0.08, "isotope": "61Ni", "quadrupole_coupling_size_MHz": 6.46, "highest_NQR_line_MHz": 3.23}, "Ni4": {"Vzz_1e21_V_per_m2": -2.71, "asymmetry": 0.27, "isotope": "61Ni", "quadrupole_coupling_size_MHz": 10.6, "highest_NQR_line_MHz": 5.38}, "Sn": {"Vzz_1e21_V_per_m2": 0.37, "asymmetry": 0.08}, "S1": {"Vzz_1e21_V_per_m2": -0.73, "asymmetry": 0.19, "Vzz_axis": "along c (towards a neighbouring Ni)", "isotope": "33S", "quadrupole_coupling_size_MHz": 1.23, "highest_NQR_line_MHz": 0.619}, "S2": {"Vzz_1e21_V_per_m2": -4.78, "asymmetry": 0.05, "Vzz_axis": "along c", "isotope": "33S", "quadrupole_coupling_size_MHz": 8.03, "highest_NQR_line_MHz": 4.02}}}, "structure": {"cell": {"a": 3.609, "c": 18.043}, "sites": [["Ni", "2a", 0, 0, 0], ["Ni", "2a", 0, 0, 0.2915], ["Ni", "4b", 0, 0.5, 0.1056], ["Ni", "4b", 0, 0.5, 0.3928], ["Sn", "2a", 0, 0, 0.4984], ["S", "2a", 0, 0, 0.1745], ["S", "2a", 0, 0, 0.8182]], "relaxed_in": "r²SCAN", "starting_structure": "a guess, made by putting other elements into another crystal's structure, and relaxing or resizing it with learned potentials"}, "ground_state": {"method": "r²SCAN", "program": "our DFT code", "energy_above_hull_meV_per_atom": 41, "magnetic_order": "ferrimagnetic", "kind_of_order_is_decided_in_this_method": false}, "notes_on_the_results": {"notes": ["At S1, a coarser mesh of k-points changes the gradient by 8%.", "By Löwdin's projections, S1's p orbital along the axis of Vzz holds 1.55 electrons, and the two across it 1.55 each on average; S2's p orbital along the axis of Vzz holds 1.57 electrons, and the two across it 1.51 each on average. These counts move charge from anions to cations, so they compare only between sites with like neighbours, and to about 0.03 electron. In our tests an imbalance of under 0.2 electron followed the gradient poorly.", "At Ni1, Ni2, Ni3, Ni4 and Sn, a coarser mesh of k-points may change the gradient by up to a quarter, or by 0.04 × 10²¹ V/m² where it is small.", "The gradients are those of the magnetic state, whose order, uneven filling of the orbitals or slight distortion can give a site a gradient or an asymmetry that the structure's symmetry forbids. Where it makes a site's atoms differ, the largest is given. Vzz runs from −0.73 to −0.67 at S1, from −6.09 to −5.89 at Ni2, from −1.65 to −1.59 at Ni3 and from −2.71 to −2.56 at Ni4. An NQR line leaves out the hyperfine field of that order, which would split it.", "The remaining notes are on the crystal's structure and ground state.", "The magnetic order is undecided, since the lowest states are too close to rank with confidence. DFT often gives a metal weak moments that the real one lacks, so this one's may not be real."]}, "run_times": {"this_property": ["Our DFT code, r²SCAN single point with electric field gradients, 2 runs (18 atoms, spin-polarised): 3.7 min (392 k-points) and 9.9 min (864 k-points) on 16 vCPUs (AMD EPYC).", "Our DFT code, r²SCAN single point (18 atoms, 400 k-points, spin-polarised): 6.2 min on 16 vCPUs (AMD EPYC).", "Together these used 5.3 vCPU-hours."]}}